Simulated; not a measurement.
{"formula": "K3MgH5", "space_group": "I4/mcm", "property": "refractive index and optical absorption", "method": {"name": "r²SCAN by independent particles, moved to HSE06's gap, without excitons, local fields, phonons or spin–orbit coupling", "program": "dft", "known_error": "In our tests on 54 crystals with direct gaps over 1.2 eV, it missed the refractive index measured below the gap by 3% on average, while Abbe numbers were about a quarter too high, and absorption near the edge was often only half the measured."}, "notes": ["The remaining notes are on the crystal's structure and ground state.", "The gap in r²SCAN is typically 20 to 30% too narrow, by our tests."], "values": {"refractive_index_at_long_wavelengths": 1.61, "electronic_permittivity": 2.6, "refractive_index_at_589_nm": 1.65, "refractive_index_at_589_nm_by_polarisation": {"across c": 1.65, "along c": 1.66}, "birefringence_at_long_wavelengths": 0.01, "birefringence_at_589_nm": 0.013, "abbe_number": 22, "onset_of_direct_absorption_at_1_per_μm_eV": 4.51, "onset_above_band_gap_eV": 0.08, "onset_of_direct_absorption_at_10_per_μm_eV": 5.09, "direct_absorption_at_589_nm_per_μm": 0, "efficiency_of_an_ideal_solar_cell_0.5_μm_thick_by_direct_absorption_percent": 0.0}, "structure": {"cell": {"a": 7.49, "c": 11.918}, "sites": [["K", "4a", 0, 0, 0.25], ["K", "8h", 0.1799, 0.6799, 0], ["Mg", "4b", 0, 0.5, 0.25], ["H", "4c", 0, 0, 0], ["H", "16l", 0.1359, 0.6359, 0.3455]], "relaxed_in": "r²SCAN", "starting_structure": "a calculated one from the Alexandria database"}, "ground_state": {"method": "r²SCAN", "program": "dft", "energy_above_hull_meV_per_atom": 40, "magnetic_order": "none"}, "notes_on_the_results": {"notes": ["Every transition is moved up by 0.63 eV, which makes the least direct gap 4.50 eV, as in HSE06. The band gap in HSE06 is 4.43 eV, and without phonons nothing is absorbed between the two.", "The transition across r²SCAN's least direct gap, at Γ, is forbidden or nearly so: its Kane energy 2|p|²/m is under 0.01 eV. The first transition at that point whose mean Kane energy is 1 eV or more lies 0.06 eV higher.", "The polarisations' onsets lie close together: their spread, from where one reaches 1 per μm to where all do, is 0.06 eV.", "Up to 11 eV, the mean ε₂, smoothed by 0.1 eV, has peaks of 4.7 at 7.2 eV and 2.9 at 8.4 eV.", "The onsets share the error of HSE06's gap. In our tests on crystals other than halides to which it gave 4 to 6 eV, HSE06 missed 14 measured band gaps by 0.4 eV on average, nearly always too narrow, and 28 edges of absorption by as much, either way."]}, "run_times": {"this_property": ["HSE06 single point with band energies (18 atoms, 16 k-points, bands at 3 k-points): 15 s on 16 vCPUs (Intel Xeon).", "r²SCAN single point with independent-particle optics (18 atoms, 75 k-points, 108 bands, k·p interpolation between the k-points): 65 s on 4 vCPUs (Intel Xeon).", "r²SCAN single point with independent-particle optics (18 atoms, 75 k-points, 1 k-point for the optics, 36 empty bands): 22 s on 4 vCPUs (Intel Xeon).", "Together these used 9.8 vCPU-minutes."]}}